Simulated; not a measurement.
{"property": "core-level binding energies and their shifts (XPS)", "surface": "Si(111), with one CH₃ on each top Si atom", "species": "BF3 (boron trifluoride), after a reaction on the surface. It is split into CH3BF2 (with CH3 from the slab, with no bond to the surface) and F (bonded to the surface's Si). Within the adsorbate 1 B–F bond opened. Within the slab 1 Si–C bond opened.", "structure_from": "r²SCAN+rVV10 in our DFT code relaxed it, after a search with a learned potential. That search was for the whole adsorbate and met this product on the way, so other products may lie lower, and the barrier to it wasn't calculated. In that functional it lies at -0.42 eV from the clean slab and the free adsorbate.", "series": ["Core levels of the products of the adsorption of the compounds MF3 on Si(111), with one CH₃ on each top Si atom, changing the central atom M", "Core levels of the products of the adsorption of BF3 on Si(111), changing how the surface is ended"], "slab": "The slab was cut from the bulk crystal, with 3 bilayers and an H-capped back. The lowest bilayer and its H are held. Here its cell has 54 Si, 36 H, 9 C, B and 3 F in all, on 1.15 nm², which makes 0.87 of the added species per nm².", "definition": "A binding energy is the energy that takes one electron out of that atom's core shell, with the other electrons relaxed and the nuclei held, as in the main line of an X-ray photoelectron spectrum (XPS). It counts from the clean face's vacuum level, with the substrate's own lines held where they are on the clean face, as spectra are aligned in practice. A measured spectrum counts from the sample's Fermi level, and so lies several eV lower, so it's the distances between the lines here, the substrate's included, that compare with one. A shift is this line less the other, so that a positive one is a higher binding energy. Its initial-state part is the change in the depth of the shell's Kohn–Sham level without a hole, and its final-state part is the rest, which is negative where the hole is better screened. Satellites, multiplets and vibrations are left out.", "method": "Plane-wave PAW DFT in VASP 6.6.1, in r²SCAN, HSE06 and PBEsol, all on that one structure, with a cutoff of 450 eV, real-space projectors, Gaussian smearing of 0.05 eV, a shifted 2×2 mesh, and the Coulomb kernel cut off across the vacuum. The PAW files are Si_GW, H, C, B and F. Each energy is the difference of two self-consistent total energies, with and without the hole (ΔSCF). The hole is spherical and has no spin, and the rest of the core is frozen. The runs have no spin. The electron leaves the slab. Our own classical correction turns the thin slab, with a hole in every cell, into a thick solid with one hole. It treats the hole as a charge in a layered dielectric (after Komsa and Pasquarello, Phys. Rev. Lett. 110, 095505, 2013), whose permittivity is the slab's own answer to a field in r²SCAN. With a hole the bands' fillings are held, with few or no empty bands, so VASP's warnings of too few bands and of their order are expected. The energy is minimised until a step gains under 3 meV, or for at most 16 steps (twice, if those still gain over 30), in PBEsol from the ground state's orbitals, and then in each other functional from the last one's. That aims at the state which grows out of the ground state, though where the hole pulls an empty level down, electrons can drift into it. HSE06 took one point of that mesh, plus r²SCAN's change from there to the whole mesh. Charges are Bader's, from critic2, and count the hole's own. They're only a rough guide to a shift, since a hole makes its atom's basin swell, and the border between two atoms of one element moves easily. So a species' gain of Bader electrons overstates what the hole draws from the slab, most of all where its atom is bonded to the surface. A bond here is a distance within about 0.4 Å of the sum of two covalent radii.", "scale": "The calculation gives only differences, so each functional is made to match one measured line of each element, which no shift depends on: B 1s at 199.98 eV in BCl3 gas (as given by Beach, 1985); F 1s at 694.31 eV in HF gas (as given by Beach, 1985); Si 2p3/2 at 107.1 eV in SiH4 gas (our estimate from the 107.3 eV that Ozaki et al., 2016 give for Si 2p, which we take for the doublet's centre); C 1s at 290.84 eV in CH4 gas (as given by Wang and Chong, 2025).", "known_errors": "Our lab check was on bare and ended faces of Si, Ge, diamond and SiC, small organic molecules on Si and Ge, and bare III–V faces. r²SCAN missed 31 measured shifts between two lines of one element in one sample by 0.12 eV on average, or 25% of their mean size (HSE06 by 0.12 eV and PBEsol by 0.14 eV), and by 0.6 at most, and had the right sign in 24 of the 25 of 0.2 eV or more. It missed 6 distances between lines of unlike elements by 0.17 eV on average, or 0.06% (HSE06 by 0.16 eV and PBEsol by 0.24 eV), and by 0.3 at most. In a change of those from one species or surface to another it missed by 0.23 eV, or 25% of the changes' mean size. That met our own marks. It had no case like this one, with such a species on this sort of substrate, so these values' errors may be larger. On the molecules by which we chose the PAW files, r²SCAN's shifts differed on average from those of all-electron PySCF, whose whole core relaxes, by 0.10 eV for B (3%; 5 molecules; 0.12 eV in the final-state part alone), 0.03 eV for F (3%; 8 molecules; 0.01 eV in the final-state part alone), 0.18 eV for Si (7%; 6 molecules; 0.11 eV in the final-state part alone) and 0.05 eV for C (1%; 10 molecules; 0.03 eV in the final-state part alone). In tests on a few insulators and semiconductors, a line moved by 0.03 eV on average and 0.16 at most with the holes twice as far apart, at the same coverage (21 holes, in PBEsol); by 0.03 eV on average and 0.10 at most with a thicker slab (9 holes, in PBEsol); by 0.01 eV on average and 0.08 at most with a finer k-mesh (15 holes, in PBEsol); by 0.03 eV on average and 0.13 at most with a cutoff of 600 eV and exact projectors (9 holes, in r²SCAN). No shift of a surface species from a free molecule was checked against measurements, and such a one also has the error of the face's vacuum level. The lines are for this coverage, and include the field of the species in the other cells. In three PBEsol tests outside metals, a quarter of the coverage moved a line by 0.14 to 0.37 eV, or 14 to 27% of the species' change to the vacuum level. A line also depends on its structure: bonds 0.02 Å shorter moved one molecule's Hf 4f by 0.22 eV.", "substrate": {"about": "Its own lines are of a hole on one atom near the clean slab's middle, which is only 5 Å under its outermost atoms, moved by their initial-state shifts to the mean of that element's atoms there.", "binding_energy_eV": {"Si 2p3/2": {"r²SCAN": 103.05, "HSE06": 103.15, "PBEsol": 103.2}}, "electronic_permittivity_in_the_slab's_middle_in_r²SCAN": 10.7, "change_of_the_vacuum_level_from_the_clean_face's_in_r²SCAN_eV": 0.15}, "lines": [{"line": "B 1s", "atom": "B1", "which_is": "B in BF2, bonded to 2 F, and to C of the surface", "atoms_like_it_with_itself": 1, "bond_lengths_ang": {"F": [1.33, 1.33], "surface C": [1.55]}, "height_over_the_clean_face's_outermost_heavy_atom_ang": 2.3, "rerun": "So r²SCAN and HSE06 were run again from r²SCAN's own ground state, which stops sooner, with less of that transfer, and those are the values here. Where a transfer is real, the first value may be the better one. PBEsol's correction for the images takes the new dipole too. At first r²SCAN gave 197.81 eV.", "doubt": "Its energy was slow to settle, probably as electrons drifted into a level that the hole pulls down. So every functional's value may include some or all of that transfer, and a measured line may be split, or lie higher. ", "binding_energy_eV": {"r²SCAN": 198.39, "HSE06": 198.14, "PBEsol": 198.32}, "shifts": [{"from": "free BF3's B bonded to 3 F", "eV": {"r²SCAN": -4.52, "HSE06": -4.71, "PBEsol": -4.42}, "initial-state_part_in_r²SCAN_eV": -2.31, "final-state_part_in_r²SCAN_eV": -2.21}], "in_r²SCAN": {"bader_charge_without_and_with_the_hole_e": [2.29, 1.55], "species'_gain_of_bader_electrons_with_the_hole": 1.21, "correction_for_the_hole's_images_already_included_eV": 3.21}}, {"line": "F 1s", "atom": "F2", "which_is": "F, bonded to Si of the surface", "atoms_like_it_with_itself": 1, "bond_lengths_ang": {"surface Si": [1.65]}, "height_over_the_clean_face's_outermost_heavy_atom_ang": -0.3, "binding_energy_eV": {"r²SCAN": 689.65, "HSE06": 689.54, "PBEsol": 689.54}, "shifts": [{"from": "free BF3's F bonded to B", "eV": {"r²SCAN": -5.16, "HSE06": -5.27, "PBEsol": -5.24}, "initial-state_part_in_r²SCAN_eV": -1.69, "final-state_part_in_r²SCAN_eV": -3.47}], "in_r²SCAN": {"bader_charge_without_and_with_the_hole_e": [-0.88, -0.08], "species'_gain_of_bader_electrons_with_the_hole": 0.22, "correction_for_the_hole's_images_already_included_eV": 2.64}}, {"line": "F 1s", "atom": "F3", "which_is": "F in BF2, bonded to B", "atoms_like_it_with_itself": 2, "bond_lengths_ang": {"B": [1.33]}, "height_over_the_clean_face's_outermost_heavy_atom_ang": 2.1, "binding_energy_eV": {"r²SCAN": 691.81, "HSE06": 691.78, "PBEsol": 691.78}, "shifts": [{"from": "free BF3's F bonded to B", "eV": {"r²SCAN": -2.99, "HSE06": -3.03, "PBEsol": -3.0}, "initial-state_part_in_r²SCAN_eV": -1.17, "final-state_part_in_r²SCAN_eV": -1.82}], "in_r²SCAN": {"bader_charge_without_and_with_the_hole_e": [-0.84, -0.01], "species'_gain_of_bader_electrons_with_the_hole": 0.26, "correction_for_the_hole's_images_already_included_eV": 3.28}}, {"line": "Si 2p3/2", "atom": "Si4", "which_is": "surface Si bonded to 3 Si, and to F of the species", "atoms_like_it_with_itself": 1, "bond_lengths_ang": {"Si": [2.35, 2.35, 2.35], "species F": [1.65]}, "height_over_the_clean_face's_outermost_heavy_atom_ang": -2.0, "binding_energy_eV": {"r²SCAN": 104.28, "HSE06": 104.38, "PBEsol": 104.29}, "shifts": [{"from": "the substrate's own line", "eV": {"r²SCAN": 1.23, "HSE06": 1.23, "PBEsol": 1.09}, "initial-state_part_in_r²SCAN_eV": 0.88, "final-state_part_in_r²SCAN_eV": 0.35}], "in_r²SCAN": {"bader_charge_without_and_with_the_hole_e": [0.57, -0.38], "correction_for_the_hole's_images_already_included_eV": 2.47}}, {"line": "C 1s", "atom": "C5", "which_is": "surface C bonded to 3 H, and to B of the species", "atoms_like_it_with_itself": 1, "bond_lengths_ang": {"H": [1.09, 1.09, 1.1], "species B": [1.55]}, "height_over_the_clean_face's_outermost_heavy_atom_ang": 2.7, "binding_energy_eV": {"r²SCAN": 289.31, "HSE06": 289.34, "PBEsol": 289.31}, "in_r²SCAN": {"bader_charge_without_and_with_the_hole_e": [-0.7, -1.43], "correction_for_the_hole's_images_already_included_eV": 3.4}}], "agreement_of_the_functionals": {"shifts_whose_sign_they_agree_on": 4, "shifts_whose_sign_they_disagree_on": 0, "their_mean_span": "0.14 eV, or 4% of the shifts' mean size"}, "clean_face's_top_atoms'_binding_energies_in_r²SCAN_eV": ["C bonded to 3 H and Si, 0.0 Å deep: 288.08", "Si bonded to C and 3 Si, 1.9 Å deep: 103.33", "Si bonded to 4 Si, 2.7 Å deep: 102.95"], "structure": {"about": "In Å, with z along the outward normal. The atoms with lines are numbered, and the rest of the species and the slab's nearest atoms follow.", "cell_ang": [[11.531, 0.0, 0.0], [-5.766, 9.986, 0.0], [0.0, 0.0, 25.0]], "atoms": ["B1 0.00 0.00 0.00", "F2 -0.31 -0.01 -2.61", "F3 0.71 1.11 -0.14", "Si4 -0.28 -0.01 -4.26", "C5 -1.50 0.04 0.40", "F 0.68 -1.14 -0.11", "H -2.01 -0.90 0.20", "H -2.03 0.86 -0.08", "H -1.56 0.21 1.48", "Si 1.66 1.11 -4.97", "Si -0.26 -2.25 -4.98", "Si -2.21 1.10 -4.99", "H 1.98 -2.37 -1.89", "H 0.67 3.11 -1.88", "H 2.52 -0.12 -1.89", "H 2.32 2.54 -1.89", "H -1.69 -2.36 -1.92", "H -1.52 2.44 -1.93", "H 0.65 -3.51 -1.89", "H -3.34 -0.72 -1.92", "C 1.66 3.32 -2.27", "C 1.65 -3.34 -2.28", "H -3.77 0.98 -1.92"]}, "run_times": ["the ground state of a slab in VASP, in PBEsol and then r²SCAN, with its answer to a field (103 atoms): 412 s on 16 vCPUs (AMD EPYC).", "the ground state of a slab in VASP, in PBEsol and then r²SCAN and then HSE06 (103 atoms): 701 s on 16 vCPUs (AMD EPYC).", "a core hole of a slab in VASP, in PBEsol and then r²SCAN, 5 runs (103 atoms): 328 to 574 s each on 16 vCPUs (AMD EPYC).", "a core hole of a slab in VASP, in PBEsol and then r²SCAN and then HSE06, 5 runs (103 atoms): 348 to 770 s each on 16 vCPUs (AMD EPYC, Intel Xeon).", "a core hole of a slab in VASP, in r²SCAN (103 atoms): 351 s on 16 vCPUs (AMD EPYC).", "a core hole of a slab in VASP, in r²SCAN and then HSE06 (103 atoms): 658 s on 16 vCPUs (AMD EPYC)."]}